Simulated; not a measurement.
{"formula": "PbAl2S4", "space_group": "Cccm", "property": "refractive index and optical absorption", "method": {"name": "r²SCAN by independent particles, moved to HSE06's gap, without excitons, local fields, phonons or spin–orbit coupling", "program": "dft", "known_error": "In our tests on 54 crystals with direct gaps over 1.2 eV, it missed the refractive index measured below the gap by 3% on average, while Abbe numbers were about a quarter too high, and absorption near the edge was often only half the measured."}, "notes": ["If p, d or f levels of Pb form a band edge, spin–orbit coupling mixes them, which can brighten a weak or forbidden transition, though not one that parity forbids, and can shrink the spread between polarisations.", "The onsets share the error of HSE06's gap. In our tests on 56 compounds of Tl, Pb or Bi, HSE06 without spin–orbit coupling missed the measured gap by 0.5 eV on average, and was usually too wide.", "Coordinates of k are in the reciprocal axes of the conventional cell.", "The remaining notes are on the crystal's structure and ground state.", "A real form can lie above another if it is made at high pressure or temperature. DFT can also misrank two forms, as r²SCAN puts rutile above anatase, and hcp Co above bcc.", "The gap in r²SCAN is typically 20 to 30% too narrow, by our tests.", "With spin–orbit coupling a gap in r²SCAN is usually too narrow, so it needn't be nearer the real one than the gap without."], "caution": "Some of these results are doubtful; see the notes after them.", "structure": {"cell": {"a": 5.94, "b": 10.487, "c": 10.517}, "sites": [["Pb", "4a", 0, 0, 0.25], ["Al", "8l", 0.0011, 0.2611, 0], ["S", "8k", 0.25, 0.25, 0.1626], ["S", "8l", 0.2329, 0.912, 0]], "relaxed_in": "r²SCAN", "starting_structure": "a calculated one from the Materials Project"}, "values": {"refractive_index_at_long_wavelengths": 2.42, "electronic_permittivity": 5.87, "refractive_index_at_589_nm": 2.56, "refractive_index_at_589_nm_by_polarisation": {"along a": 2.48, "along b": 2.61, "along c": 2.59}, "birefringence_at_long_wavelengths": 0.087, "birefringence_at_589_nm": 0.126, "abbe_number": 14, "onset_of_direct_absorption_at_1_per_μm_eV": 3.76, "onset_above_band_gap_eV": 0.27, "onset_of_direct_absorption_at_10_per_μm_eV": 3.93, "direct_absorption_at_589_nm_per_μm": 0, "efficiency_of_an_ideal_solar_cell_0.5_μm_thick_by_direct_absorption_percent": 0.5}, "ground_state": {"method": "r²SCAN", "program": "dft", "energy_above_hull_meV_per_atom": 12, "magnetic_order": "none"}, "notes_on_the_results": {"notes": ["Every transition is moved up by 0.45 eV, which makes the least direct gap 3.49 eV, as in HSE06. That is also its band gap, to within 0.02 eV.", "The transition across r²SCAN's least direct gap, at the zone-boundary point k = (0, 1, 0), is forbidden or nearly so: its Kane energy 2|p|²/m is under 0.01 eV. The first transition at that point whose mean Kane energy is 1 eV or more lies 0.65 eV higher.", "Some polarisation reaches 1 per μm at 3.72 eV, and at 3.87 eV all of them do, a spread of 0.15 eV. By axis, it is first reached at 3.87 eV along a, 3.74 eV along b and 3.72 eV along c.", "Up to 10 eV, the mean ε₂, smoothed, has peaks of 11 at 4.9 eV and 8.0 at 7.4 eV.", "Spin–orbit coupling, which is left out, narrows the least direct gap by 0.59 eV, and may move the onsets by as much. A solar cell's efficiency could be far from this one.", "The remaining notes are on the crystal's structure and ground state.", "The crystal lies 12 meV per atom above another structure of this formula, one built by analogy with a form of SrAl₂S₄, in space group Fddd."]}, "run_times": {"this_property": ["HSE06 single point with band energies (14 atoms, 24 k-points, bands at 6 k-points): 13 s on 16 vCPUs (AMD EPYC).", "r²SCAN single point with independent-particle optics, 2 runs (14 atoms, 48 k-points): 14 s (1 k-point for the optics, 28 empty bands) and 2.8 min (61 empty bands) on 4 vCPUs (AMD EPYC).", "Together these used 16 vCPU-minutes."]}}